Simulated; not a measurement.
{"formula": "Y2HgO4", "space_group": "C2/m", "property": "effective masses", "method": {"name": "r²SCAN without spin–orbit coupling or phonons, as the bare bands' conductivity masses, averaged over each edge's carriers at 300 K", "program": "The DFT code and BoltzTraP2 26.3.1", "known_error": "We have no test on bands as narrow as its holes', whose masses depend strongly on the functional, and whose real carriers often hop as small polarons, while in our tests the electrons' masses of 12 semiconductors were 8% off HSE06's."}, "notes": ["A carrier's mass is the harmonic mean over directions.", "The distance to the next band is the least at one k-point, among the states within 0.1 eV of the edge.", "Coordinates of k are in the reciprocal axes of the conventional cell.", "The remaining notes are on the crystal's structure and ground state.", "The gap in r²SCAN is typically 20 to 30% too narrow, by our tests."], "values": {"electron_mass_mₑ": 1.4, "electron_masses_by_direction_mₑ": {"at 14° from a": 0.82, "along b": 1.4, "at 14° from the normal to the ab plane": 4.1}, "electron_density_of_states_mass_mₑ": 1.5, "effective_density_of_conduction_states_at_300_K_per_cm3": 4.8e+19, "conduction_bottom_at": "Γ", "distance_to_the_next_conduction_band_eV": 1.51, "hole_mass_mₑ": 3.2, "hole_masses_by_direction_mₑ": {"at 14° from the normal to the bc plane": 2.1, "at 14° from c": 3.9, "along b": 4.7}, "hole_density_of_states_mass_mₑ": 6.7, "effective_density_of_valence_states_at_300_K_per_cm3": 4.4e+20, "valence_top_at": "near k = (1, 0.33, 0)", "distance_to_the_next_valence_band_eV": 0.04}, "structure": {"cell": {"a": 13.562, "b": 3.61, "c": 10.048, "beta": 122.42}, "sites": [["Y", "4i", 0.1192, 0, 0.4613], ["Y", "4i", 0.3401, 0, 0.1997], ["Hg", "4i", 0.3868, 0, 0.8391], ["O", "4i", 0.0823, 0, 0.6531], ["O", "4i", 0.267, 0, 0.3871], ["O", "4i", 0.2979, 0, 0.9454], ["O", "4i", 0.4646, 0, 0.7186]], "relaxed_in": "r²SCAN", "starting_structure": "a calculated one from the Materials Project"}, "ground_state": {"method": "r²SCAN", "program": "dft", "energy_above_hull_meV_per_atom": 0, "magnetic_order": "none"}, "run_times": {"this_property": ["r²SCAN single point with band energies, 5 runs (14 atoms, 54 k-points): from 8 s (bands at 306 k-points) to 25 s (bands at 320 k-points) on 16 vCPUs, summing to 84 s.", "r²SCAN single point with band energies (14 atoms, 54 k-points, bands at 1 k-point): 11 s on 4 vCPUs (Intel Xeon).", "BoltzTraP2, band interpolation and Boltzmann transport (14 atoms, 6 bands, 616 irreducible k-points): 9 s on 4 vCPUs (AMD EPYC).", "Together these used 24 vCPU-minutes."]}}